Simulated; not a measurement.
{"fragment": "Al(CH3)3", "formula": "AlC3H9", "covered_by": "Al*, 8 in the cell, or 5.9 a nm²", "face": "Ru(10-15)", "about": "Part of a network of reactions for the thermal atomic layer deposition of Ru on itself. The slab was cut from the crystal at rev-vdW-DF2's lattice (a = 2.711, c = 4.276 Å), and is 7.2 Å thick, with its lowest 50% of atoms held. It has narrow (0001) terraces, between steps of both close-packed sorts. In rev-vdW-DF2's tests of this slab with Cl, CO and an adatom, a finer k-mesh than the energies' moved an energy of adsorption by up to 0.01 eV (0.6%), a wider cell (where the site was the same) by 0.01 eV (0.6%), and more held layers by 0.13 eV (7.0%), where the percentages are of those energies' mean size.", "method": "Plane-wave PAW DFT in our DFT code. rev-vdW-DF2 made the structures and vibrations, from starts that learned potentials proposed, and r²SCAN+rVV10, optB88-vdW and RPBE are single points on those structures. optB88-vdW is close kin to rev-vdW-DF2, so their agreement shows little. RPBE has no dispersion, so it binds large fragments too weakly, to the slab and to each other. A star marks what is adsorbed. Energies are electronic, with no zero-point energy unless they say so. PET-MAD ran with D3 dispersion. The slab is Ru80, with its lowest 40 atoms held, in a cell of 1.35 nm² by 25 Å, with a dipole correction. Its k-mesh is 2×2 shifted for structures and 3×3 for energies, which are extrapolated from a Gaussian smearing of 0.2 eV. Each energy had a search for lower electronic states. rev-vdW-DF2's also tested for a magnet, and the other methods have spin only where it found one. In a bond or a structure the slab's atoms are marked (s) and the layer's (l), and z is from the slab's highest atom under the layer alone. Atoms count as bonded within 1.22 times the sum of their covalent radii plus 0.1 Å, and hollows of different stacking aren't told apart. Wavenumbers are with the slab held still, so by the reduced mass the stretch of a bond to one of its atoms is too low, by up to about half where that atom is much the lighter. The layer is held still too, so the stretch of a heavy atom's bond to one of its light atoms can be several times too low. The layer serves as the surface. Its atoms stay near their places in the lowest arrangement found in which all touch the slab, and none of the slab's moves by over about 1.8 Å. Each energy is taken against that layer alone. Whatever the equation names is added to the whole layer. Whether such a layer would form, or last at a process's temperature, isn't tested here.", "the_layer_alone_in_rev-vdW-DF2": {"copies_by_their_bonds": {"Al to 5 Ru": 8}, "contacts_of_bonding_length_between_copies": {"Al–Al": 8}}, "known_errors": ["Against 9 binding energies of H, O and small molecules on Ru, Rh and Ir, derived from measurements, the mean absolute error was 0.33 eV (29% of the mean size) in rev-vdW-DF2, 0.49 (43%) in r²SCAN+rVV10, 0.33 (29%) in optB88-vdW and 0.29 (25%) in RPBE. In rev-vdW-DF2, all of them were too strong. RPBE's error is mostly that of NH₃ and two alkanes, which it binds too weakly or not at all. In rev-vdW-DF2, 7 differences between them of over 0.2 eV (0.61 on average) were 25% off, and 100% had the right sign. So rev-vdW-DF2 missed our pass mark (0.2 eV and 25%, with differences under 50% off and 85% right in sign). Trends between faces are barely tested. No measured case had a halogen, a precursor or a large ligand, or was on Mo or a compound.", "In all 26 whole reactions that were checked against tabulated enthalpies (of metal halides, carbonyls and RuO₄), all four methods put the way from the gaseous precursor to the film too far uphill, by a mean 1.6 to 1.9 eV a molecule (47% to 57% of the mean size). Their spread doesn't show this error, and how it's shared among the steps is unknown.", "That check is of clean faces. Among spectators only two values were checked, water's binding among O on Ru and CO's barrier to burning among O on Rh (with 0.44 of a layer, against the measured 0.5), and the mean absolute error was 0.18 eV (20% of the mean size) in rev-vdW-DF2, 0.33 (37%) in r²SCAN+rVV10, 0.18 (21%) in optB88-vdW and 0.27 (30%) in RPBE. These are too few for a pass.", "A lower arrangement may exist. A fragment that is no step's reactant has seldom had such a start.", "Of 161 random states and tops on covered faces, a search twice as long from another seed found one lower by over 0.1 eV for 29 (18%), by 1.12 eV at most, and only a higher one for 25. It found one for 1 of the 2 that had none.", "In 14 random cases with no spin in the narrower cells, VASP's r²SCAN+rVV10 gave the saddles' heights over their two ends within 0.008 eV of this program's on average (1.0% of their mean size), and 0.04 eV at worst."], "search": "The learned potential PET-MAD relaxed 112 starts, and then 64 changes to the lowest. The starts brought the free molecule down onto the layer, and as that could bond its centre to the surface, 48 more were docked. Another learned potential relaxed the lowest again, with more starts. DFT relaxed 5 of the proposed structures.", "reaction": "Al(CH3)3(g) → Al(CH3)3*", "its_energy_eV": {"covered": {"rev-vdW-DF2": -1.91, "r²SCAN+rVV10": -2.26, "optB88-vdW": -1.82, "RPBE": -0.57, "range": "1.69 eV, 103% of their mean size (0.44 eV without RPBE)", "signs": "agree"}, "clean": {"rev-vdW-DF2": -2.69, "r²SCAN+rVV10": -3.07, "optB88-vdW": -2.61, "RPBE": -1.54}}, "rise_from_the_clean_face_eV": {"rev-vdW-DF2": 0.77, "r²SCAN+rVV10": 0.8, "optB88-vdW": 0.79, "RPBE": 0.97, "range": "0.20 eV, 24% of their mean size (0.03 eV without RPBE)", "signs": "agree"}, "in_rev-vdW-DF2": {"bonded": "Al to 1 Al and 3 Ru; C to 1 Al", "bonded_on_the_clean_face": "Al to 3 Ru; C to 1 Ru (×2)", "bonds_to_the_slab_Å": {"Al1–Ru(s)": [2.48, 2.66, 2.67], "Al1–Al(l)": [2.88], "C2–Al(l)": [2.08]}, "own_bonds_Å": {"Al1–C2": 2.54, "Al1–C6": 2.01, "Al1–C10": 2.02}, "bader_charge_e": -0.01, "bader_charges_e": {"Al1": 2.13, "C2": -0.79, "C6": -0.71, "C10": -0.71}, "work_function_eV": {"the_layer_alone": 4.54, "with_it": 4.22}, "structure_Å": "Al1 0.00 0.00 1.63; C2 2.25 0.34 2.77; H3 3.23 -0.02 3.11; H4 1.54 -0.30 3.32; H5 2.13 1.37 3.14; C6 -0.85 1.57 2.55; H7 -0.05 2.29 2.77; H8 -1.30 1.17 3.47; H9 -1.65 2.22 2.10; C10 -0.52 -1.74 2.50; H11 -1.03 -1.44 3.44; H12 -1.17 -2.55 2.08; H13 0.42 -2.27 2.72; Ru(s) 0.50 0.07 -0.80; Ru(s) -1.81 1.23 0.09; Ru(s) -1.51 -1.57 0.10; Al(l) 2.71 0.31 0.73"}, "doubts": ["Some of these results are doubtful; see the notes after them."], "notes_on_the_results": {"doubts": ["In rev-vdW-DF2 3 of 5 starts of Al(CH3)3* didn't stay as they were. The lowest of those became Al(CH3)* + 2 CH3*, 0.64 eV below the given state, which may be short-lived.", "On PET-MAD 63 of 112 starts of Al(CH3)3* broke up, so it may split as it lands. Its state is only the lowest that stayed whole.", "In rev-vdW-DF2 3 of 4 starts of Al(CH3)3* on the clean face didn't stay as they were. The lowest of those became Al(CH3)* + 2 CH3*, 1.38 eV below the given state, which may be short-lived.", "On PET-MAD 24 of 112 starts of Al(CH3)3* on the clean face broke up, so it may split as it lands. Its state is only the lowest that stayed whole."]}, "run_times": ["a search for a fragment's layers with the learned potential PET-MAD (108 atoms): 1,290 s on 16 vCPUs (AMD EPYC).", "anneals by molecular dynamics, and relaxations with a learned potential, and not DFT (88 atoms): 101 s on one shared H100.", "relaxations with a learned potential, and not DFT, 2 runs (88 to 101 atoms): 2 to 19 s each on one shared H100.", "rev-vdW-DF2 relaxation of a slab in our DFT code, 7 runs (88 to 101 atoms): 62 to 466 s each on 16 vCPUs (AMD EPYC, Intel Xeon).", "rev-vdW-DF2 single point on a slab in our DFT code, with a search for lower electronic states, 4 runs (88 to 101 atoms): 132 to 1,212 s each on 16 vCPUs (AMD EPYC, Intel Xeon).", "a search for a fragment's poses with the learned potential PET-MAD (101 atoms): 1,681 s on 16 vCPUs (AMD EPYC).", "r²SCAN+rVV10 single point on a slab in our DFT code, with a search for lower electronic states, 2 runs (88 to 101 atoms): 269 to 775 s each on 16 vCPUs (Intel Xeon).", "optB88-vdW single point on a slab in our DFT code, with a search for lower electronic states, 2 runs (88 to 101 atoms): 69 to 124 s each on 16 vCPUs (AMD EPYC).", "RPBE single point on a slab in our DFT code, with a search for lower electronic states, 2 runs (88 to 101 atoms): 53 to 66 s each on 16 vCPUs (AMD EPYC).", "rev-vdW-DF2 force constants of an adsorbate by finite differences in our DFT code, 3 runs (101 atoms): 633 to 761 s each on 16 vCPUs (AMD EPYC, Intel Xeon)."]}